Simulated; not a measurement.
{"formula": "Ag4OF2", "space_group": "C2/m", "property": "plasma frequency and Fermi velocity", "method": {"name": "r²SCAN", "program": "The DFT code and BoltzTraP2 26.3.1", "known_error": "In our tests on 28 metals, its plasma frequencies missed the measured ones by 13% in the median and were mostly too high, most of all in the magnets Fe and FeSn, at 1.7 and 2.6 times the measured."}, "notes": ["BoltzTraP2 interpolated the bands from 6589 irreducible k-points. The sums over the Fermi surface are at 300 K, without spin–orbit coupling. The plasma frequency is Drude's, unscreened. All electrons are taken to have one mean free path λ, which isn't calculated. Correlations that make electrons heavier are left out.", "These are the figures of the magnetic order that is given, and can change much with that order.", "The remaining notes are on the crystal's structure and ground state.", "Without a U, r²SCAN can turn an insulating oxide or halide with moments into a metal."], "caution": "Some of these results are doubtful; see the notes after them.", "values": {"plasma_frequency_eV": 0.96, "rms_fermi_velocity_1e5_m_per_s": 3.46, "resistivity_times_mean_free_path_1e-16_ohm_m2": 228, "lowest_plasma_frequency_eV": 0.56, "highest_plasma_frequency_eV": 1.45, "resistivity_times_mean_free_path_along_best_axis_1e-16_ohm_m2": 117, "resistivity_times_mean_free_path_along_worst_axis_1e-16_ohm_m2": 589}, "structure": {"cell": {"a": 12.946, "b": 3.073, "c": 5.554, "beta": 115.11}, "sites": [["Ag", "4i", 0.1025, 0, 0.444], ["Ag", "4i", 0.3923, 0, 0.1025], ["O", "2a", 0, 0, 0], ["F", "4i", 0.2525, 0, 0.2594]], "relaxed_in": "r²SCAN", "starting_structure": "a calculated one from the Alexandria database"}, "ground_state": {"method": "r²SCAN", "program": "dft", "energy_above_hull_meV_per_atom": 52, "magnetic_order": "antiferromagnetic"}, "notes_on_the_results": {"notes": ["The plasma frequency is 1.45 eV at 3° from c, 0.57 at 3° from the normal to the bc plane and 0.56 along b, with a root mean square of 0.96. On their own k-mesh, these sums have 0.042 states per eV and atom at the Fermi level.", "The resistivity times λ is 117 × 10⁻¹⁶ Ω m² at 3° from c, 342 along b and 589 at 3° from the normal to the bc plane, with a harmonic mean of 228.", "In this method it has few carriers, whose number rests on a slight overlap of the bands, so these figures are only rough.", "The remaining notes are on the crystal's structure and ground state.", "DFT often gives a metal weak moments that the real one lacks, so this one's may not be real."]}, "run_times": {"this_property": ["r²SCAN single point with band energies, 30 runs (14 atoms, 512 k-points, spin-polarised): from 23 s (bands at 125 k-points) to 66 s (bands at 320 k-points) on 16 vCPUs (AMD EPYC), summing to 24 min.", "BoltzTraP2, band interpolation and Boltzmann transport, 4 runs (14 atoms, 8 bands): from 4 s (125 irreducible k-points) to 25 s (2,166 irreducible k-points) on 4 vCPUs (AMD EPYC), summing to 39 s.", "BoltzTraP2, band interpolation and Boltzmann transport (14 atoms, 8 bands, 6,589 irreducible k-points): 2.8 min on 32 vCPUs (AMD EPYC).", "Together these used 7.9 vCPU-hours."]}}